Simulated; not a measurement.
{"property": "migration barrier, by several methods", "host": "BAs", "host_structure": "zinc-blende", "defect": "interstitial Ti", "charge": 0, "unpaired_electrons": 2, "definition": "The highest point of the lowest path that was found on which the guest can travel without end in at least one direction, counted from the defect's lowest form (a form is a relaxed local minimum), at a fixed charge and spin. As for diffusion in equilibrium, the path needn't pass through that form, though a guest that starts there has to get out of it first. The guest may take a host atom's site while that atom stays beside it (within 3.3 Å for the lowest form, unless the path has a lower one, and about 4.7 Å on the way, or 0.3 Å more in the larger cell). It leaves out the energy to form the defect, and any trapping at others. That path is r²SCAN's, for travel in all three dimensions. A rough first look in r²SCAN tried the charges +4, +3, +2, +1 and 0. This one was taken as the lowest of those over part of the gap. It needn't be the stable one at a given Fermi level.", "in_every_method": "The structures are r²SCAN's, in fixed supercells on the host's r²SCAN lattice, and the other methods' values are at those. A method shares the doubts of those that it builds on. There is no zero-point, thermal or spin–orbit term, and the two functionals have no added dispersion term. The number of unpaired electrons is held.", "check_against_measurements": "Only the two functionals were set against measurements of anything like this defect. The search can miss a lower form or path, which no later method would mend, and a measured barrier can include trapping or be along a harder direction.", "methods": [{"method": "r²SCAN", "program": "dft", "how": "Plane-wave PAW DFT, on the host's r²SCAN lattice, with the supercell fixed and all atoms free. Forms were relaxed from many starts and joined by climbing-image elastic bands, in r²SCAN at 420 eV, in 64 sites with 2×2×2 k-points. The search then went on from its low forms and hops in 216 sites with one mean-value k-point. In all it took 178 relaxations and 120 bands in r²SCAN. r²SCAN's barrier is from single points on the deciding structures, at 520 eV with 2×2×2 k-points. Those runs were made earlier, and aren't among the times below.", "known_error": "It missed 10 loosely measured barriers of interstitials, most in nitrides, by 0.43 eV on average (at worst 1.15 too low).", "barrier_eV": 2.93}, {"method": "HSE06", "program": "dft", "how": "r²SCAN's value, plus the change from r²SCAN to HSE06 in self-consistent single points, in 64 sites at 520 eV with 2×2×2 k-points.", "known_error": "With its own structures it did about as well as r²SCAN on those.", "barrier_eV": 2.97}, {"method": "RPA+ on r²SCAN's orbitals", "program": "dft", "how": "r²SCAN's value, plus the change from r²SCAN to exact exchange with random-phase correlation and a local short-range correction, evaluated once on r²SCAN's orbitals. That is for the whole cell of 64 sites at 500 eV, without the cores' correlation, at the one k-point (½, ½, 0).", "known_error": "It wasn't checked on this sort of defect, and was no nearer than r²SCAN to other guests' measured barriers. Another k-point moved its change by up to 0.24 eV in a test with a small gap, and by 0.03 or less in four others.", "doubts": ["Some of these results are doubtful; see the notes after them."], "barrier_eV": 2.99, "each_run_with_its_scf": ["19.7 minutes on 32 vCPUs, with 22 GiB", "16.6 minutes on 32 vCPUs, with 23 GiB"], "notes_on_the_results": {"doubts": ["r²SCAN's own value at that k-point differs by 0.39 eV from that with the cell's usual sampling, so the defect's levels disperse or its state differs."]}}, {"method": "RPA+ on HSE06's orbitals", "program": "dft", "how": "HSE06's value, plus the change from HSE06 to exact exchange with random-phase correlation and a local short-range correction, evaluated once on HSE06's orbitals. That is for the whole cell of 64 sites at 500 eV, without the cores' correlation, at the one k-point (½, ½, 0).", "known_error": "It wasn't checked on this sort of defect, and was no nearer than r²SCAN to other guests' measured barriers. Other k-points moved its change by up to 0.05 eV in five hops in Si and Ge.", "doubts": ["Some of these results are doubtful; see the notes after them."], "barrier_eV": 3.01, "each_run_with_its_scf": ["22.5 minutes on 32 vCPUs, with 28 GiB", "26.2 minutes on 32 vCPUs, with 28 GiB"], "notes_on_the_results": {"doubts": ["HSE06's own value at that k-point differs by 0.38 eV from that with the cell's usual sampling, so the defect's levels disperse or its state differs."]}}, {"method": "CCSD(T) embedded in RPA+", "program": "dft", "how": "The value in RPA+ on HSE06's orbitals, plus the change when coupled cluster with singles, doubles and perturbative triples replaces it for 66 electrons on and around 1 Ti, 4 B and 3 As, in the same cell and at the same k-point. It keeps about 8 to 11 virtual natural orbitals for each occupied one, with an MP2 correction for more. The rest of the crystal stays in RPA+.", "known_error": "It wasn't checked on this sort of defect, and was no nearer than r²SCAN to other guests' measured barriers. A larger region or more virtual orbitals moved it by up to 0.03 eV in five simple closed-shell hops.", "doubts": ["Some of these results are doubtful; see the notes after them."], "barrier_eV": 3.03, "each_run_with_its_scf_and_rpa": ["95.8 minutes on 60 vCPUs, with 62 GiB", "113.7 minutes on 60 vCPUs, with 61 GiB"], "notes_on_the_results": {"doubts": ["The region's orbitals weren't clearly set apart from the rest in both structures, so the two regions may not be alike.", "The program warned of embedding_orbital_count_uncertain, as given below."]}}], "warnings_in_those_runs": {"correlation_precision": "With these settings, the correlated method runs partly below double precision.", "embedding_orbital_count_uncertain": "The ccsd_t region doesn't have a well-defined number of occupied orbitals, so its energy can jump between runs."}, "structures": {"about": "r²SCAN's places in the smaller cell, in Å, of the atoms near the change, at the minimum and then at the saddle, where like atoms are paired by nearness. The saddle needn't lie beside the minimum, so the arrows needn't show a single hop, and an atom's periodic image may be nearer to the guest than the place that is shown. A star marks CCSD(T)'s region.", "unit_cell_ang": [[4.784, 0.0, 0.0], [0.0, 4.784, 0.0], [0.0, 0.0, 4.784]], "supercell_ang": [[0.0, 0.0, 9.568], [9.568, 0.0, 0.0], [0.0, 9.568, 0.0]], "atoms": ["Ti* 0.00 0.00 0.00 → -0.70 0.63 0.67", "B* 1.20 1.20 1.20 → 1.29 1.05 1.34", "B* -1.25 -1.25 1.26 → -1.07 -1.35 1.41", "B* -1.25 1.26 -1.25 → -1.28 1.31 -1.39", "B* 1.26 -1.25 -1.25 → 1.15 -1.18 -1.18", "As* -2.52 -0.02 -0.02 → -2.71 0.05 -0.23", "As* -0.05 2.54 -0.05 → -0.06 2.65 -0.25", "As* -0.05 -0.05 2.54 → 0.12 -0.18 2.70", "As -0.02 -2.52 -0.02 → 0.00 -2.42 0.03", "As -0.02 -0.02 -2.52 → -0.03 0.01 -2.43", "As 2.54 -0.05 -0.05 → 2.41 -0.04 0.02", "As -2.41 2.38 2.37 → -2.39 2.32 2.32", "B -1.24 1.20 3.61 → -1.19 1.14 3.62", "B -1.24 3.61 1.20 → -1.22 3.62 1.14", "B -3.63 1.19 1.19 → -3.70 1.19 1.14"]}, "run_times": ["r²SCAN single point, in the DFT code, 2 runs (65 atoms): 37 to 38 s each on 16 vCPUs (AMD EPYC).", "HSE06 single point, in the DFT code, 2 runs (65 atoms): 181 to 341 s each on 16 vCPUs (AMD EPYC).", "RPA+ single point on r²SCAN's orbitals, in the DFT code, 2 runs (65 atoms): 1,001 to 1,185 s each on 32 vCPUs (AMD EPYC).", "RPA+ single point on HSE06's orbitals, in the DFT code, 2 runs (65 atoms): 1,350 to 1,572 s each on 32 vCPUs (AMD EPYC).", "CCSD(T) within RPA+ single point on HSE06's orbitals, in the DFT code, 2 runs (65 atoms): 5,747 to 6,823 s each on 60 vCPUs (Intel Xeon)."]}